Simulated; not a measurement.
{"formula": "Mg2PdZn5", "space_group": "I4/mmm", "property": "relaxed structure and formation energy", "method": {"name": "r²SCAN", "program": "dft", "known_error": "On alloys and other crystals with few anions or none in our tests, it missed measured formation enthalpies by 0.05 eV per atom and volumes by 1.5% on average. Its competing phases and elements may have used any of our builds. Put on one zero, their energies agreed within 0.13 meV per atom in nine of ten, but about one magnetic run in fifty ended in another state."}, "notes": ["A learned potential took the relaxation's first steps, and DFT finished it. No distortion of lower symmetry was looked for, except any that an order of spins or orbitals brings, so the crystal may be unstable against one.", "The hull is built from a list of measured and predicted phases of these elements, in the same method. Most of those were relaxed by a learned potential and then loosely by DFT, which in a few left the potential's cell as it was.", "In our tests the cohesive energies of 22 transition metals missed by 0.4 eV per atom on average, and a compound carries its elements' errors in proportion.", "The states at the Fermi level are averaged over about 0.1 eV.", "A label such as Zn1 counts that element's sites, in the structure's order.", "The formation energy is relative to hcp Mg, fcc Pd (ferromagnetic in r²SCAN, unlike the real metal; the moments lower that metal by about 10 meV per Pd atom) and hcp Zn.", "Our list of phases has no other structure of this formula, so none was compared."], "structure": {"cell": {"a": 5.493, "c": 8.069}, "sites": [["Mg", "4c", 0, 0.5, 0], ["Pd", "2a", 0, 0, 0], ["Zn", "2b", 0, 0, 0.5], ["Zn", "8f", 0.25, 0.25, 0.25]], "relaxed_in": "r²SCAN", "before_relaxation": {"source": "a calculated one from the Alexandria database", "space_group": "I4/mmm", "cell": {"a": 5.587, "c": 8.118}, "sites": [["Mg", "4c", 0, 0.5, 0], ["Pd", "2a", 0, 0, 0], ["Zn", "2b", 0, 0, 0.5], ["Zn", "8f", 0.25, 0.25, 0.25]]}}, "values": {"formation_energy_eV_per_atom": -0.204, "energy_above_hull_meV_per_atom": 112, "cohesive_energy_eV_per_atom": 2.06, "band_gap_eV": 0.0, "states_at_fermi_level_per_eV_per_atom": 0.29, "unenhanced_sommerfeld_coefficient_mJ_per_K2_per_mol_of_atoms": 0.69, "density_g_per_cm3": 6.57, "volume_Å3_per_atom": 15.22, "magnetic_order": "none", "dimensions_of_bonding": 3, "is_polar": false, "nearest_neighbours_Å": {"Mg–Pd": 2.75, "Mg–Zn": 2.75, "Zn–Zn": 2.75}, "neighbours": {"Mg": "2 Pd at 2.75 Å and 10 Zn (2 at 2.75 and 8 at 2.80 Å) [cuboctahedron]", "Pd": "4 Mg at 2.75 Å and 8 Zn at 2.80 Å [cuboctahedron]", "Zn1": "4 Mg at 2.75 Å and 8 Zn at 2.80 Å [cuboctahedron]", "Zn2": "6 Zn (4 at 2.75 and 2 at 2.80 Å), 2 Pd at 2.80 Å and 4 Mg at 2.80 Å [cuboctahedron]"}, "shortest_distances_of_other_pairs_Å": {"Mg–Mg": 3.88}, "lowest_mixture_of_other_formulas": [{"formula": "Mg2PdZn3", "space_group": "R-3m", "share_of_atoms": 0.519, "formation_energy_eV_per_atom": -0.409, "structure_is_from": "Alexandria"}, {"formula": "Pd2Zn11", "space_group": "I-43m", "share_of_atoms": 0.25, "formation_energy_eV_per_atom": -0.261, "structure_is_by_analogy": true}, {"formula": "MgZn2", "space_group": "P6_3/mmc", "share_of_atoms": 0.231, "formation_energy_eV_per_atom": -0.165, "structure_is_from": "the Materials Project"}], "energy_above_that_mixture_meV_per_atom": 112}, "notes_on_the_results": {"notes": ["No lower state came from starting with parallel spins."]}, "run_times": {"relaxation_and_ground_state": ["The learned potential PET-MAD, first guess at the structure, which DFT may not use (8 atoms): 12 s on 4 vCPUs (AMD EPYC).", "r²SCAN single point, 5 runs (8 atoms): from 4 s (75 k-points, spin-polarised) to 8 s (9×9×9 k-mesh) on 4 vCPUs (AMD EPYC), summing to 28 s.", "r²SCAN relaxation (8 atoms, 7×7×7 k-mesh, 7 steps): 8 s on 4 vCPUs (AMD EPYC).", "r²SCAN relaxation (8 atoms, 9×9×9 k-mesh, 7 steps): 10 s on 16 vCPUs (AMD EPYC).", "r²SCAN single point with band energies (8 atoms, 7×7×7 k-mesh, bands at 163 k-points): 8 s on 4 vCPUs (AMD EPYC).", "Together these used 6.4 vCPU-minutes."]}}